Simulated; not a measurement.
{"formula": "Na2FeReO6", "space_group": "R-3", "property": "band gap", "method": {"name": "HSE06, without phonons or spin–orbit coupling, but for the values that name the coupling", "program": "dft", "known_error": "In our tests on 44 magnetic insulators of 3d metals, HSE06 missed the measured gap, mostly an edge of absorption, by 0.7 eV on average, and was usually too wide."}, "notes": ["Whether the gap is direct is judged in the zone of the magnetic cell, which is twice as large as the crystal's primitive cell and folds its bands.", "Excitations within a partly filled d shell can absorb light far below this gap.", "That is with the moments along c, and is only an estimate, since a magnet's band edges may be other states in the two methods.", "The remaining notes are on the crystal's structure and ground state.", "r²SCAN+U can choose the wrong magnetic order, or give one to a crystal that really has none."], "structure": {"cell": {"a": 5.381, "c": 13.214}, "sites": [["Na", "6c", 0, 0, 0.2512], ["Fe", "3a", 0, 0, 0], ["Re", "3b", 0, 0, 0.5], ["O", "18f", 0.0133, 0.4427, 0.2477]], "relaxed_in": "r²SCAN+U (U = 2.5 eV on Fe)", "starting_structure": "a calculated one from the Alexandria database"}, "values": {"band_gap_eV": 2.63, "gap_type": "indirect", "least_direct_gap_eV": 2.68, "band_gap_with_spin_orbit_eV": 2.58, "sizes_of_the_largest_moments_within_atomic_spheres_μB": {"Fe": 4.04}}, "ground_state": {"method": "r²SCAN+U", "program": "dft", "energy_above_hull_meV_per_atom": 60, "band_gap_eV": 1.81, "band_gap_with_spin_orbit_eV": 1.76, "magnetic_order": "antiferromagnetic"}, "notes_on_the_results": {"notes": ["The gap with spin–orbit coupling is HSE06's, less the 0.05 eV that the coupling takes from the gap in r²SCAN+U on this structure."]}, "run_times": {"this_property": ["HSE06 single point with band energies (20 atoms, 32 k-points, bands at 5 k-points, spin-polarised): 86 s on 16 vCPUs (Intel Xeon)."]}}